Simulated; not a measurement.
{"formula": "MnNp2Cl8", "space_group": "C2/m", "property": "refractive index and optical absorption", "method": {"name": "r²SCAN+U+rVV10 by independent particles, moved to HSE06's gap, without excitons, local fields, phonons or spin–orbit coupling", "program": "dft", "known_error": "We have no test on magnets, and in our tests on 54 other crystals with direct gaps over 1.2 eV, it missed the refractive index measured below the gap by 3% on average."}, "notes": ["Spin–orbit coupling, which is left out, splits a partly filled f shell, and may change the gap and this spectrum markedly.", "The onsets share the error of HSE06's gap. We have no test on such magnets, and in our tests on four magnetic dioxides of actinides HSE06 missed the measured gap by 0.3 eV on average.", "The remaining notes are on the crystal's structure and ground state.", "A partly filled 5f shell has several states in r²SCAN, and a calculation can end in one that is up to 0.1 eV per atom above the lowest, with another gap and another ranking of the magnetic orders.", "The ground state's moments on neptunium are the spins alone, without the orbital moments that spin–orbit coupling brings. The real moments on neptunium, and their order, may be quite different, or they may vanish.", "r²SCAN puts the filled 5f levels of neptunium too high and the empty ones too low, so the real gap may be much wider than r²SCAN's, as it was by 1.5 to 2 eV in our tests of three dioxides.", "With spin–orbit coupling a gap in r²SCAN+U+rVV10 is usually too narrow, so it needn't be nearer the real one than the gap without.", "r²SCAN+U+rVV10 can choose the wrong magnetic order, or give one to a crystal that really has none."], "values": {"refractive_index_at_long_wavelengths": 1.89, "electronic_permittivity": 3.56, "refractive_index_at_589_nm": 1.93, "refractive_index_at_589_nm_by_polarisation": {"at 31° from c": 1.85, "at 35° from a": 1.92, "along b": 2.02}, "birefringence_at_long_wavelengths": 0.14, "birefringence_at_589_nm": 0.174, "abbe_number": 25, "onset_of_direct_absorption_at_1_per_μm_eV": 3.36, "onset_above_band_gap_eV": 0.0, "onset_of_direct_absorption_at_10_per_μm_eV": 4.06, "direct_absorption_at_589_nm_per_μm": 0, "efficiency_of_an_ideal_solar_cell_0.5_μm_thick_by_direct_absorption_percent": 1.9}, "structure": {"cell": {"a": 19.769, "b": 3.931, "c": 7.253, "beta": 94.21}, "sites": [["Mn", "2a", 0, 0, 0], ["Np", "4i", 0.3442, 0, 0.6761], ["Cl", "4i", 0.104, 0, 0.5313], ["Cl", "4i", 0.1285, 0, 0.0301], ["Cl", "4i", 0.2611, 0, 0.312], ["Cl", "4i", 0.4899, 0, 0.7716]], "relaxed_in": "r²SCAN+U+rVV10 (U = 1.7 eV on Mn)", "starting_structure": "a calculated one from the Alexandria database"}, "ground_state": {"method": "r²SCAN+U+rVV10", "program": "dft", "energy_above_hull_meV_per_atom": 48, "magnetic_order": "antiferromagnetic", "kind_of_order_is_decided_in_this_method": false}, "notes_on_the_results": {"notes": ["Every transition is moved up by 1.56 eV, which makes the least direct gap 3.36 eV, as in HSE06. That is also its band gap.", "The transition across r²SCAN+U+rVV10's least direct gap is weak: its Kane energy 2|p|²/m is 0.09 eV, as a mean over polarisations. No transition at that point up to 3.0 eV higher has a mean Kane energy of 1 eV.", "Some polarisation reaches 1 per μm at 3.36 eV, and at 3.55 eV all of them do, a spread of 0.18 eV. The first polarisation lies along b and the last at 4° from c, 90° apart.", "Up to 10 eV, the mean ε₂, smoothed by 0.1 eV, has peaks of 0.72 at 3.5 eV and 0.82 at 4.1 eV.", "In a magnet one shift for all transitions is crude, and those within an ion's own shell, which colour many such crystals, are missing. Local fields would lower the index and the absorption most for light polarised perpendicular to its layers. In our tests on four layered semiconductors, that index less the one within the layers was 0.2 to 0.6 too high, so a large birefringence may be half the real one, and a small one many times too small or of the wrong sign. With Np, spin–orbit coupling could lower the edge by anything from almost nothing to about 1.2 eV, and no value from this spectrum is corrected for that. If p, d or f levels of Np form a band edge, spin–orbit coupling mixes them, which can brighten a weak or forbidden transition, though not one that parity forbids, and can shrink the spread between polarisations. r²SCAN+U+rVV10 misplaces the f levels of Np, so the transitions from or to them are unreliable."]}, "run_times": {"this_property": ["HSE06 single point with band energies, 2 runs (22 atoms, 24 k-points, bands at 7 k-points, spin-polarised): 21 to 24 min each on 32 vCPUs (Intel Xeon).", "PBEsol+U single point, 2 runs (22 atoms, 5 k-points, spin-polarised): 31 to 97 s each on 4 vCPUs (Intel Xeon).", "PBEsol+U search for the lowest filling of the orbitals (22 atoms, 5 k-points, spin-polarised, light settings): 5.7 min on 4 vCPUs (Intel Xeon).", "r²SCAN+U+rVV10 single point with independent-particle optics, 2 runs (22 atoms, 80 k-points, spin-polarised): 2.2 min (1 k-point for the optics, 97 empty bands) and 43 min (160 empty bands, k·p interpolation between the k-points) on 16 vCPUs (Intel Xeon).", "Together these used 37 vCPU-hours."]}}